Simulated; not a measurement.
{"material": "amorphous Mg₀.₇In₀.₃O₁.₁₅ on 4H-SiC", "family": "amorphous insulators on GaN and silicon carbide", "design": {"channel": "4H-SiC", "host": "Mg", "guest": "In", "share": 0.3, "nitrogen": 0}, "what": "one cell of amorphous Mg₀.₇In₀.₃O₁.₁₅", "formula": "In18Mg42O69", "method": "Quenched from the melt with the learned potential PET-MAD, which also gave the vibrations, and relaxed with its cell in r²SCAN (our DFT code). The gap with vibrations is from one snapshot, so its difference from the gap at rest is noisy. A gap is at Γ. It passes over one filled level for every 20 anions, and up to as many empty ones that are spread over fewer than ten atoms. The optical permittivity is from r²SCAN in VASP.", "check_against_measurements": {"summary": "Barriers for holes were compared with 18 photoemission values from three groups, mostly of simple oxides on GaN. A change of insulator within one group's values was 0.63 eV off, against 1.03 eV for predicting no change, but among the metal oxides alone it was hardly better than predicting no change. Barriers for electrons failed the same check (1.6 eV off, no better than no change), and oxynitrides, the interface's own dipole and the other properties are unchecked.", "properties": {"barrier for holes": {"bar": "missed, with an error in a change of 0.63 eV, where 0.5 was allowed and predicting no change gives 1.03", "least_change_taken_as_resolved": "0.65 eV"}}, "failed": {"barrier for electrons": "an error in a change of 1.63 eV, against a bar of 0.50 and 1.60 for predicting no change"}}, "known_limit": "Against 12 measured cases on GaN and SiC, ten of this method's conduction edges were within about 0.8 eV, as often high as low. MgO's was about 3 eV too low, and that of an oxide of Al and Ti 1.5 eV too high. So a change in the barrier for electrons between insulators was no better than predicting none.", "caveats": ["By our own rule, a cell is partly crystallised if its cations' strongest Bragg peak is over half a perfect crystal's. Glassy ones have 0.15 to 0.4 of it, and some lie between.", "The hybrid's gaps of these glasses can miss those of real films by about 2 eV either way. Silica's is 9.9 eV against a measured 8.9 (Afanas'ev and Stesmans, 2000), and MgO's barriers on GaN are 2.3 eV for holes and 0.1 for electrons, against a measured 1.2 and 2.8 (Supardan and colleagues, 2019)."], "quench_ps": 14.1, "partly_crystallised": false, "density_g_cm3": 4.411, "optical_permittivity_zz": 3.46, "gap_ev": {"r2scan": 2.135, "hse06": 3.105, "dielectric_dependent_pbe0": 4.186, "dielectric_dependent_pbe0_with_vibrations": 4.002}, "cations": {"In": {"anions_around": 5.389, "median_bond_angstrom": 2.156}, "Mg": {"anions_around": 4.69, "median_bond_angstrom": 2.024}}, "largest_force_left_ev_angstrom": 0.029, "structure_from_learned_potential": {"lattice_angstrom": [[11.633, 0.0, 0.0], [0.0, 11.633, 0.0], [0.0, 0.0, 11.633]], "sites_fractional": [["O", 0.7328, 0.7607, 0.7144], ["Mg", 0.9786, 0.434, 0.6331], ["O", 0.9885, 0.0183, 0.7794], ["Mg", 0.8989, 0.3368, 0.406], ["O", 0.2792, 0.7279, 0.2195], ["O", 0.9626, 0.4407, 0.003], ["O", 0.0183, 0.2237, 0.3662], ["O", 0.6634, 0.0099, 0.1524], ["In", 0.4831, 0.9073, 0.4347], ["Mg", 0.4872, 0.0462, 0.8574], ["O", 0.0814, 0.9017, 0.4135], ["O", 0.4398, 0.2435, 0.4881], ["O", 0.5944, 0.2544, 0.2304], ["O", 0.09, 0.4818, 0.2271], ["Mg", 0.4439, 0.5451, 0.7136], ["O", 0.837, 0.5774, 0.2788], ["Mg", 0.1885, 0.9565, 0.5316], ["O", 0.4859, 0.4375, 0.0056], ["In", 0.3238, 0.557, 0.9841], ["Mg", 0.7437, 0.8659, 0.8464], ["In", 0.2169, 0.3572, 0.1961], ["Mg", 0.1582, 0.9696, 0.8007], ["Mg", 0.3418, 0.8734, 0.9501], ["Mg", 0.3504, 0.3869, 0.4787], ["Mg", 0.1605, 0.8437, 0.2753], ["In", 0.4396, 0.788, 0.168], ["O", 0.1794, 0.6476, 0.5711], ["In", 0.2134, 0.0727, 0.0838], ["Mg", 0.5253, 0.7446, 0.8555], ["In", 0.9346, 0.0797, 0.9374], ["O", 0.8261, 0.5251, 0.6568], ["O", 0.3278, 0.8604, 0.5199], ["O", 0.6635, 0.765, 0.9535], ["O", 0.2375, 0.1079, 0.4871], ["In", 0.157, 0.6996, 0.746], ["O", 0.0659, 0.9834, 0.0149], ["O", 0.1161, 0.2385, 0.0992], ["O", 0.8054, 0.1862, 0.0251], ["O", 0.5424, 0.1501, 0.9874], ["In", 0.9463, 0.9252, 0.6282], ["Mg", 0.7095, 0.8357, 0.0987], ["O", 0.4458, 0.887, 0.8225], ["O", 0.983, 0.4731, 0.4702], ["O", 0.7782, 0.9783, 0.5965], ["Mg", 0.0805, 0.3243, 0.9582], ["Mg", 0.4249, 0.8572, 0.6632], ["Mg", 0.3974, 0.5883, 0.2866], ["Mg", 0.6038, 0.4997, 0.4555], ["O", 0.4656, 0.7371, 0.3556], ["Mg", 0.2889, 0.1917, 0.8338], ["O", 0.9735, 0.2416, 0.8602], ["O", 0.6559, 0.8693, 0.4102], ["O", 0.2375, 0.3223, 0.3722], ["O", 0.3562, 0.224, 0.1753], ["Mg", 0.9368, 0.9239, 0.1298], ["O", 0.3997, 0.9476, 0.1011], ["Mg", 0.6399, 0.7142, 0.334], ["O", 0.6044, 0.7104, 0.1656], ["O", 0.5692, 0.5836, 0.8263], ["Mg", 0.6417, 0.0506, 0.6651], ["Mg", 0.0686, 0.756, 0.4973], ["O", 0.8251, 0.9402, 0.9868], ["Mg", 0.6504, 0.618, 0.6673], ["In", 0.538, 0.3067, 0.8997], ["Mg", 0.9278, 0.7189, 0.263], ["O", 0.9837, 0.7187, 0.846], ["O", 0.5452, 0.4901, 0.2963], ["Mg", 0.0281, 0.0524, 0.3653], ["O", 0.3648, 0.4066, 0.6459], ["In", 0.7577, 0.1778, 0.2061], ["O", 0.6533, 0.2062, 0.5913], ["O", 0.7428, 0.1213, 0.3791], ["O", 0.3345, 0.4862, 0.1596], ["O", 0.118, 0.3242, 0.6238], ["O", 0.4669, 0.6946, 0.6362], ["O", 0.6555, 0.0142, 0.8274], ["O", 0.8596, 0.3301, 0.2286], ["O", 0.8202, 0.8381, 0.2265], ["Mg", 0.1321, 0.2411, 0.4795], ["O", 0.9108, 0.7547, 0.5594], ["O", 0.5794, 0.4574, 0.6169], ["O", 0.2937, 0.0531, 0.9262], ["Mg", 0.7395, 0.8094, 0.548], ["In", 0.8134, 0.3537, 0.9558], ["Mg", 0.715, 0.4447, 0.255], ["O", 0.1169, 0.864, 0.6546], ["In", 0.2155, 0.43, 0.7361], ["O", 0.2307, 0.3372, 0.8896], ["O", 0.2996, 0.5804, 0.8043], ["O", 0.6971, 0.3336, 0.8234], ["O", 0.0608, 0.5199, 0.7565], ["Mg", 0.693, 0.062, 0.9842], ["Mg", 0.3609, 0.1214, 0.6026], ["In", 0.4998, 0.0959, 0.1556], ["O", 0.4769, 0.0583, 0.3359], ["Mg", 0.1445, 0.6391, 0.172], ["O", 0.0763, 0.6851, 0.3426], ["In", 0.0314, 0.1794, 0.6945], ["In", 0.616, 0.5929, 0.0077], ["In", 0.3174, 0.147, 0.3383], ["O", 0.0407, 0.7848, 0.1444], ["O", 0.4493, 0.2028, 0.7691], ["O", 0.6866, 0.646, 0.486], ["Mg", 0.3438, 0.6888, 0.5101], ["In", 0.1369, 0.5309, 0.41], ["Mg", 0.0776, 0.7921, 0.9776], ["O", 0.2151, 0.1049, 0.7108], ["Mg", 0.7472, 0.9643, 0.3093], ["O", 0.4909, 0.0028, 0.6008], ["O", 0.7447, 0.4089, 0.4333], ["Mg", 0.9269, 0.4757, 0.1707], ["Mg", 0.4809, 0.3766, 0.1746], ["O", 0.9188, 0.0651, 0.222], ["In", 0.7377, 0.3646, 0.6398], ["Mg", 0.0218, 0.5669, 0.9118], ["O", 0.9936, 0.0786, 0.5423], ["O", 0.8905, 0.2799, 0.5975], ["Mg", 0.8354, 0.5634, 0.4614], ["Mg", 0.5055, 0.3015, 0.6337], ["O", 0.193, 0.028, 0.2529], ["O", 0.3182, 0.5409, 0.4231], ["Mg", 0.9895, 0.2183, 0.2063], ["Mg", 0.8191, 0.133, 0.5304], ["Mg", 0.8816, 0.6749, 0.7145], ["O", 0.2033, 0.8244, 0.8726], ["O", 0.7275, 0.4676, 0.0741], ["O", 0.4204, 0.7108, 0.9969], ["Mg", 0.587, 0.1882, 0.414], ["O", 0.151, 0.6139, 0.006]]}, "structure_after_r2scan": {"lattice_angstrom": [[11.755, 0.261, -0.316], [0.261, 11.527, -0.274], [-0.316, -0.274, 11.666]], "sites_fractional": [["O", 0.7349, 0.7641, 0.7089], ["Mg", 0.9793, 0.4339, 0.6357], ["O", 0.9936, 0.02, 0.7817], ["Mg", 0.8994, 0.3373, 0.41], ["O", 0.2807, 0.7247, 0.209], ["O", 0.9558, 0.4494, 0.9985], ["O", 0.0191, 0.2224, 0.3752], ["O", 0.6612, 0.0128, 0.1476], ["In", 0.4818, 0.9057, 0.4367], ["Mg", 0.5007, 0.0449, 0.8375], ["O", 0.0827, 0.9008, 0.4167], ["O", 0.4406, 0.2427, 0.4777], ["O", 0.5868, 0.2529, 0.2257], ["O", 0.0919, 0.4803, 0.2203], ["Mg", 0.4457, 0.5411, 0.7151], ["O", 0.8427, 0.5864, 0.2832], ["Mg", 0.1844, 0.9679, 0.5454], ["O", 0.4859, 0.4411, 0.0001], ["In", 0.3246, 0.5591, 0.9886], ["Mg", 0.7447, 0.8604, 0.8494], ["In", 0.2237, 0.3548, 0.1962], ["Mg", 0.1598, 0.9645, 0.8028], ["Mg", 0.3408, 0.884, 0.9478], ["Mg", 0.3557, 0.3924, 0.4784], ["Mg", 0.1641, 0.8426, 0.2801], ["In", 0.4378, 0.7897, 0.1653], ["O", 0.1843, 0.6383, 0.5743], ["In", 0.2052, 0.0688, 0.092], ["Mg", 0.5183, 0.7431, 0.8505], ["In", 0.9304, 0.0768, 0.939], ["O", 0.8262, 0.5234, 0.664], ["O", 0.327, 0.8621, 0.5187], ["O", 0.6596, 0.7701, 0.9491], ["O", 0.2405, 0.1136, 0.4887], ["In", 0.1569, 0.6926, 0.75], ["O", 0.0583, 0.9776, 0.0246], ["O", 0.1094, 0.2401, 0.1022], ["O", 0.7969, 0.189, 0.0226], ["O", 0.5332, 0.1463, 0.9803], ["In", 0.9481, 0.9213, 0.6292], ["Mg", 0.7087, 0.8386, 0.0984], ["O", 0.4407, 0.893, 0.824], ["O", 0.9879, 0.4724, 0.475], ["O", 0.7823, 0.9775, 0.5905], ["Mg", 0.0764, 0.3246, 0.9611], ["Mg", 0.4234, 0.8626, 0.6628], ["Mg", 0.3922, 0.5968, 0.2865], ["Mg", 0.6072, 0.501, 0.4505], ["O", 0.4664, 0.7446, 0.3451], ["Mg", 0.285, 0.1791, 0.8364], ["O", 0.9622, 0.2411, 0.8649], ["O", 0.6542, 0.8662, 0.4079], ["O", 0.2265, 0.3403, 0.3802], ["O", 0.3377, 0.2023, 0.1802], ["Mg", 0.9341, 0.9253, 0.1315], ["O", 0.3949, 0.9504, 0.1016], ["Mg", 0.6344, 0.7052, 0.33], ["O", 0.6094, 0.7209, 0.1617], ["O", 0.5765, 0.581, 0.8234], ["Mg", 0.6504, 0.051, 0.6601], ["Mg", 0.0758, 0.7556, 0.5], ["O", 0.8248, 0.9409, 0.9867], ["Mg", 0.6477, 0.6229, 0.6667], ["In", 0.5375, 0.3024, 0.8969], ["Mg", 0.9332, 0.7259, 0.2687], ["O", 0.9801, 0.725, 0.8473], ["O", 0.5594, 0.5118, 0.2864], ["Mg", 0.0245, 0.052, 0.3684], ["O", 0.3653, 0.4011, 0.6468], ["In", 0.7606, 0.1797, 0.2061], ["O", 0.6554, 0.2051, 0.5876], ["O", 0.7431, 0.1225, 0.3749], ["O", 0.3401, 0.4778, 0.1618], ["O", 0.1154, 0.3144, 0.6375], ["O", 0.4641, 0.6958, 0.6492], ["O", 0.6625, 0.0154, 0.821], ["O", 0.8616, 0.3349, 0.2287], ["O", 0.8247, 0.8475, 0.2265], ["Mg", 0.1385, 0.2518, 0.4834], ["O", 0.9135, 0.745, 0.5546], ["O", 0.5756, 0.4567, 0.6059], ["O", 0.2651, 0.0503, 0.9296], ["Mg", 0.7406, 0.808, 0.5451], ["In", 0.8113, 0.3529, 0.9529], ["Mg", 0.7269, 0.4584, 0.2539], ["O", 0.1181, 0.8564, 0.6538], ["In", 0.2214, 0.4232, 0.7422], ["O", 0.2225, 0.3286, 0.8905], ["O", 0.3051, 0.5743, 0.8076], ["O", 0.6886, 0.3294, 0.8186], ["O", 0.0668, 0.5245, 0.7561], ["Mg", 0.6916, 0.062, 0.9844], ["Mg", 0.3617, 0.1214, 0.6097], ["In", 0.4958, 0.0976, 0.1504], ["O", 0.4826, 0.051, 0.333], ["Mg", 0.143, 0.6356, 0.171], ["O", 0.0878, 0.682, 0.3437], ["In", 0.0254, 0.1787, 0.6984], ["In", 0.6148, 0.5993, 0.0061], ["In", 0.3194, 0.1348, 0.3432], ["O", 0.0385, 0.7809, 0.1469], ["O", 0.4424, 0.1988, 0.7622], ["O", 0.6842, 0.647, 0.4882], ["Mg", 0.3369, 0.6873, 0.5227], ["In", 0.139, 0.5224, 0.4092], ["Mg", 0.0793, 0.7967, 0.9816], ["O", 0.2223, 0.0825, 0.7036], ["Mg", 0.7316, 0.9619, 0.3097], ["O", 0.4954, 0.0007, 0.6063], ["O", 0.7496, 0.4142, 0.4283], ["Mg", 0.9276, 0.478, 0.1691], ["Mg", 0.498, 0.3955, 0.1679], ["O", 0.9217, 0.0743, 0.2178], ["In", 0.7365, 0.3673, 0.6428], ["Mg", 0.0175, 0.5702, 0.9102], ["O", 0.9908, 0.0721, 0.5466], ["O", 0.8886, 0.2812, 0.5993], ["Mg", 0.8403, 0.571, 0.4633], ["Mg", 0.5088, 0.2975, 0.6293], ["O", 0.192, 0.0196, 0.2585], ["O", 0.3314, 0.5461, 0.4226], ["Mg", 0.9946, 0.2221, 0.2126], ["Mg", 0.8188, 0.1318, 0.5287], ["Mg", 0.8833, 0.6767, 0.7113], ["O", 0.2029, 0.8188, 0.8786], ["O", 0.7252, 0.4686, 0.0744], ["O", 0.4265, 0.707, 0.9938], ["Mg", 0.5859, 0.1866, 0.4064], ["O", 0.1527, 0.6087, 0.0042]]}, "run_times": ["r²SCAN and HSE06 on the channel's crystal in our DFT code (8 atoms): 8 s on 16 vCPUs (Intel Xeon).", "melt, quench and vibrations of the glass with PET-MAD, 6 runs (129 atoms): 2,327 to 3,607 s each on 4 vCPUs (AMD EPYC).", "r²SCAN relaxation of the glass in our DFT code, 6 runs (129 atoms): 152 to 751 s each on 16 vCPUs (Intel Xeon).", "levels of the glass in our DFT code, once with HSE06 and twice with dielectric-dependent PBE0, 6 runs (129 atoms): 602 to 876 s each on 16 vCPUs (Intel Xeon).", "melt and quench of the insulator on the channel with PET-MAD, 10 runs (296 atoms): 1,279 to 1,688 s each on 16 vCPUs (AMD EPYC).", "r²SCAN relaxation of the stack in our DFT code, 10 runs (392 atoms): 241 to 1,007 s each on 16 vCPUs (Intel Xeon)."]}